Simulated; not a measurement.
{"material": "amorphous SiO₂/largely crystalline HfO₂ with an oxide layer of 50% Ge and 50% In", "family": "dipole layers between amorphous silica and largely crystalline hafnia", "design": {"dopant": "In", "codopant": "Ge", "share": 50}, "added_cations_1e14_per_cm2": {"Ge": 3.63, "In": 3.63}, "method": "Learned potentials made this structure. NEP89 quenched the two films, and PET-MAD relaxed them, and then, with every mass set to 25 u, melted the middle of the stack at 5000 K, held it at 3200 K for 4.5 ps, cooled it to 1400 K in 9 ps and then to 100 K, and relaxed it. r²SCAN at 500 eV (PAW, Γ point, dipole correction) then relaxed it for up to 12 steps, towards 0.12 eV/Å. Atoms tagged 0 stayed where the potentials put them, and those tagged 2 moved as one body. The undoped stacks' and crystalline oxides' values were calculated beforehand in the DFT code, with the same PAW files. A threshold shift is the vacuum step of a blank, which is the same stack with a layer of HfO₂, less this stack's.", "check_against_measurements": "This method missed its check: for six elements, differences between mean shifts were 0.32 V off, where 0.25 was allowed and predicting no change gives 0.44. That supports a large change's direction, and not its size. The other quantities are unchecked. No measured shift was compared for Ge. No measured shift was compared for In.", "limits": "There is no silicon channel, gate metal or fixed charge, and the layer was put at the interface by hand. The potentials have no explicit long-range electrostatics. PET-MAD's energies favour large dipoles more than r²SCAN's do, so it probably exaggerates differences between layers. The slab's free faces can set its gap. The melt's height is fixed by an assumed volume for each oxide, which the added thickness mostly repeats.", "note": "This is one small glass. Its step scatters from glass to glass by 0.6 to 1.2 V, depending on the layer, so only the mean of many is a prediction. A state's shares are as the DFT code divides it among the atoms, and another division would give other shares.", "zero_of_the_shifts": "The blank only adds HfO₂ to HfO₂, which should shift nothing, yet its vacuum step lies 0.26 ± 0.05 V from that of the stack with no layer, for an unknown cause. So the zero of these shifts is unsure by about that much, and those from the blank were mostly more negative than the measured ones. This layer's mean shift is negative from the blank and positive from the stack with no layer, so the calculation doesn't show which way it moves a threshold.", "threshold_shift_of_all_cells_V": {"mean": -0.031, "standard_error": 0.067, "cells": 126, "mean_from_the_stack_with_no_layer": 0.234}, "r2SCAN": {"vacuum_step_hafnia_less_silica_eV": -1.927, "slab_gap_eV": 2.949, "highest_filled_state_shares": {"Si": 0.0, "O": 0.95, "Hf": 0.01, "In": 0.04, "Ge": 0.0}, "lowest_empty_state_shares": {"Si": 0.02, "O": 0.57, "Hf": 0.04, "In": 0.25, "Ge": 0.12}, "threshold_shift_V": -0.155, "largest_force_left_eV_per_angstrom": 0.069, "dopants": {"Ge": {"effective_coordination_number": 3.95, "oxygen_bond_angstrom": 1.755, "share_of_its_oxygens_on_Si": 0.15, "share_of_its_oxygens_on_Hf": 0.46}, "In": {"effective_coordination_number": 4.74, "oxygen_bond_angstrom": 2.15, "share_of_its_oxygens_on_Si": 0.24, "share_of_its_oxygens_on_Hf": 0.59}}, "Si_O_Si_bridges": 45, "oxygens_on_one_Si": 6, "O_O_bonds": 0}, "structure_from_the_learned_potentials": {"cell_angstrom": [10.5, 10.5, 29.0], "elements": "Si Si Si O O Si O Si O O O O O Si O Si O Si O O O Si O O Si O O O O O Si Si Si O Si Si O Si O O O O Si O Si O O O O O Si Si O O O Si Si O O O Si O O Si O O O O O O O O Hf O O O Hf O O O O O O O O O O O Hf Hf O O O O Hf O Hf Hf Hf Hf Hf O O O O Hf O Hf O Hf Hf O O O O Hf O O Hf O Hf Hf Hf O O Hf Hf O Hf Hf O O O O Hf O O O O O O O O O In O O In Ge O In O Ge O Ge In O Ge O O O O O O O O", "tags": "1000001001111010101000100000111111001100000110100011111111101111011010001222122122122221111112211121212112121222112111222112211122122121112212211111111111111111111111", "positions_angstrom": [[4.21, 6.203, 12.023], [4.351, 6.326, 8.947], [2.448, 8.462, 8.098], [2.838, 4.144, 6.258], [7.627, 9.33, 5.4], [5.653, 1.527, 7.847], [5.274, 0.599, 9.106], [7.677, 0.293, 6.095], [6.146, 0.677, 6.528], [4.966, 8.757, 15.89], [7.465, 7.432, 12.476], [3.812, 6.313, 10.463], [4.117, 7.669, 12.669], [7.079, 5.138, 6.2], [7.928, 9.869, 11.626], [1.261, 4.443, 6.508], [2.272, 3.95, 10.424], [0.442, 7.311, 6.449], [3.916, 9.741, 11.053], [1.574, 8.473, 6.715], [0.241, 3.421, 5.707], [9.214, 2.897, 6.023], [8.352, 4.85, 12.213], [8.537, 1.519, 5.364], [8.112, 7.9, 6.03], [5.745, 7.101, 8.789], [7.882, 7.853, 7.651], [10.353, 6.924, 7.9], [9.615, 2.421, 12.562], [10.436, 10.456, 11.766], [0.156, 7.518, 9.41], [9.263, 10.061, 10.716], [7.325, 6.012, 11.7], [0.614, 6.16, 10.181], [7.291, 6.694, 8.64], [4.309, 4.074, 6.936], [5.718, 9.627, 12.923], [7.192, 9.004, 12.752], [3.362, 9.729, 8.446], [4.557, 2.524, 7.249], [8.149, 4.062, 5.639], [8.451, 0.153, 7.512], [8.473, 1.536, 8.381], [9.563, 8.578, 10.042], [3.858, 0.127, 9.709], [7.405, 5.312, 7.792], [1.453, 8.464, 9.362], [3.285, 7.091, 8.012], [7.002, 2.208, 8.451], [9.685, 7.836, 5.596], [4.148, 9.288, 12.603], [9.748, 3.979, 12.064], [7.773, 6.346, 10.15], [0.447, 4.751, 12.893], [9.224, 3.31, 15.022], [0.311, 1.284, 12.618], [2.828, 2.59, 11.195], [9.04, 0.884, 9.78], [10.146, 3.866, 10.483], [4.376, 4.826, 8.371], [1.809, 4.923, 13.773], [5.756, 5.596, 11.986], [4.049, 2.738, 12.252], [0.918, 4.588, 9.756], [0.984, 4.418, 8.127], [3.072, 1.507, 9.996], [3.156, 9.99, 13.645], [9.368, 2.627, 7.621], [7.746, 9.137, 14.312], [7.318, 6.586, 5.466], [1.026, 5.926, 5.87], [5.529, 4.662, 6.011], [1.535, 9.997, 19.452], [3.789, 6.414, 21.814], [6.276, 1.168, 23.573], [3.789, 9.913, 21.815], [6.37, 2.951, 19.556], [6.318, 6.414, 21.616], [1.071, 6.41, 21.637], [5.068, 4.727, 19.932], [6.275, 4.665, 23.57], [3.477, 1.16, 23.634], [5.409, 1.164, 20.035], [8.716, 8.162, 23.636], [1.031, 4.66, 23.593], [6.276, 8.17, 23.566], [9.046, 2.907, 21.821], [8.137, 2.483, 18.765], [6.391, 9.858, 19.506], [2.126, 10.376, 15.367], [5.177, 8.151, 19.539], [1.547, 8.534, 15.706], [0.772, 0.97, 16.669], [6.318, 9.921, 21.612], [2.328, 6.411, 23.216], [8.247, 6.319, 18.185], [1.44, 6.587, 19.461], [8.947, 4.416, 18.469], [10.163, 1.159, 22.116], [9.567, 1.025, 17.988], [7.569, 9.912, 23.201], [0.042, 9.676, 18.153], [1.073, 9.912, 21.635], [2.599, 3.13, 17.749], [2.407, 4.735, 19.71], [2.328, 2.909, 23.216], [7.612, 8.102, 19.901], [10.16, 4.658, 22.119], [5.131, 2.977, 18.001], [7.569, 6.412, 23.203], [2.328, 9.911, 23.217], [9.045, 9.91, 21.819], [10.39, 7.934, 20.043], [2.587, 1.289, 19.525], [6.32, 2.91, 21.613], [1.309, 2.989, 19.414], [0.269, 6.802, 17.655], [8.212, 10.241, 18.853], [7.568, 2.908, 23.202], [3.476, 8.161, 23.632], [4.907, 4.663, 22.097], [3.835, 4.678, 18.233], [6.589, 6.408, 19.489], [1.073, 2.905, 21.634], [3.791, 2.912, 21.817], [9.081, 8.259, 18.532], [3.84, 1.346, 17.846], [7.389, 4.031, 16.684], [4.906, 8.165, 22.095], [4.908, 1.163, 22.096], [2.453, 8.261, 19.705], [1.032, 8.162, 23.593], [8.715, 4.658, 23.634], [9.643, 7.075, 15.08], [10.162, 8.161, 22.118], [7.556, 4.636, 19.896], [0.036, 1.252, 19.854], [5.552, 0.12, 17.8], [1.032, 1.163, 23.593], [8.718, 1.158, 23.635], [3.583, 1.321, 15.794], [9.046, 6.411, 21.824], [3.475, 4.663, 23.631], [2.159, 3.483, 14.484], [0.591, 2.685, 15.599], [3.114, 5.353, 12.896], [1.545, 5.842, 15.087], [4.28, 2.768, 14.333], [7.762, 2.583, 15.592], [2.939, 6.458, 17.876], [6.409, 10.246, 15.89], [2.816, 10.008, 17.668], [6.17, 5.244, 16.149], [0.712, 0.885, 14.148], [8.057, 7.696, 15.36], [4.021, 8.238, 17.626], [4.739, 4.468, 15.569], [0.678, 7.08, 15.942], [8.182, 1.06, 16.392], [10.425, 3.111, 17.779], [7.891, 8.633, 16.81], [6.927, 6.392, 15.083], [6.287, 1.924, 14.86], [10.365, 4.666, 19.886], [1.567, 2.023, 11.999], [5.582, 5.954, 17.668]]}, "structure_after_r2SCAN": {"cell_angstrom": [10.5, 10.5, 29.0], "elements": "Si Si Si O O Si O Si O O O O O Si O Si O Si O O O Si O O Si O O O O O Si Si Si O Si Si O Si O O O O Si O Si O O O O O Si Si O O O Si Si O O O Si O O Si O O O O O O O O Hf O O O Hf O O O O O O O O O O O Hf Hf O O O O Hf O Hf Hf Hf Hf Hf O O O O Hf O Hf O Hf Hf O O O O Hf O O Hf O Hf Hf Hf O O Hf Hf O Hf Hf O O O O Hf O O O O O O O O O In O O In Ge O In O Ge O Ge In O Ge O O O O O O O O", "tags": "1000001001111010101000100000111111001100000110100011111111101111011010001222122122122221111112211121212112121222112111222112211122122121112212211111111111111111111111", "positions_angstrom": [[4.191, 6.268, 11.986], [4.351, 6.326, 8.947], [2.448, 8.462, 8.098], [2.838, 4.144, 6.258], [7.627, 9.33, 5.4], [5.653, 1.527, 7.847], [5.283, 0.604, 9.108], [7.677, 0.293, 6.095], [6.146, 0.677, 6.528], [4.965, 8.864, 15.593], [7.38, 7.509, 12.359], [3.78, 6.361, 10.439], [4.122, 7.731, 12.636], [7.079, 5.138, 6.2], [7.778, 9.905, 11.373], [1.261, 4.443, 6.508], [2.187, 3.976, 10.404], [0.442, 7.311, 6.449], [3.862, 9.777, 11.0], [1.574, 8.473, 6.715], [0.241, 3.421, 5.707], [9.214, 2.897, 6.023], [8.283, 4.875, 12.203], [8.537, 1.519, 5.364], [8.112, 7.9, 6.03], [5.745, 7.101, 8.789], [7.882, 7.853, 7.651], [10.353, 6.924, 7.9], [9.54, 2.43, 12.45], [10.296, 10.4, 11.802], [0.152, 7.525, 9.4], [9.218, 10.06, 10.64], [7.281, 6.043, 11.664], [0.582, 6.175, 10.186], [7.291, 6.694, 8.64], [4.309, 4.074, 6.936], [5.665, 9.742, 12.843], [7.116, 9.09, 12.571], [3.362, 9.729, 8.446], [4.557, 2.524, 7.249], [8.149, 4.062, 5.639], [8.451, 0.153, 7.512], [8.473, 1.536, 8.381], [9.545, 8.582, 9.996], [3.842, 0.162, 9.664], [7.405, 5.312, 7.792], [1.453, 8.461, 9.361], [3.285, 7.091, 8.012], [7.002, 2.208, 8.451], [9.685, 7.836, 5.596], [4.101, 9.348, 12.543], [9.663, 3.998, 11.986], [7.785, 6.339, 10.133], [0.397, 4.768, 12.751], [9.21, 3.481, 14.808], [0.224, 1.289, 12.52], [2.746, 2.585, 11.076], [9.114, 0.916, 9.746], [10.035, 3.902, 10.398], [4.376, 4.826, 8.371], [1.753, 4.964, 13.618], [5.717, 5.626, 11.954], [3.978, 2.747, 12.099], [0.847, 4.61, 9.732], [0.984, 4.418, 8.127], [3.035, 1.543, 9.855], [3.081, 10.07, 13.525], [9.368, 2.627, 7.621], [7.771, 9.286, 14.074], [7.318, 6.586, 5.466], [1.026, 5.926, 5.87], [5.529, 4.662, 6.011], [1.45, 10.124, 19.132], [3.719, 6.566, 21.485], [6.206, 1.32, 23.244], [3.719, 10.065, 21.487], [6.319, 3.107, 19.23], [6.249, 6.566, 21.288], [1.002, 6.562, 21.309], [5.003, 4.875, 19.605], [6.206, 4.817, 23.242], [3.407, 1.312, 23.305], [5.314, 1.318, 19.689], [8.646, 8.314, 23.308], [0.961, 4.812, 23.265], [6.206, 8.322, 23.238], [8.976, 3.059, 21.493], [8.088, 2.638, 18.464], [6.322, 9.993, 19.186], [2.073, 10.47, 15.235], [5.105, 8.295, 19.209], [1.544, 8.588, 15.499], [0.778, 1.132, 16.542], [6.248, 10.073, 21.284], [2.258, 6.563, 22.888], [8.15, 6.468, 17.866], [1.377, 6.718, 19.162], [8.89, 4.591, 18.166], [10.094, 1.311, 21.788], [9.489, 1.156, 17.708], [7.499, 10.064, 22.872], [-0.042, 9.783, 17.832], [1.003, 10.064, 21.307], [2.546, 3.248, 17.458], [2.343, 4.864, 19.398], [2.258, 3.061, 22.888], [7.532, 8.246, 19.605], [10.091, 4.81, 21.79], [5.079, 3.129, 17.68], [7.499, 6.564, 22.875], [2.258, 10.063, 22.889], [8.975, 10.062, 21.491], [10.331, 8.086, 19.733], [2.513, 1.414, 19.251], [6.251, 3.062, 21.285], [1.252, 3.12, 19.108], [0.163, 6.877, 17.394], [8.154, 10.379, 18.579], [7.499, 3.06, 22.874], [3.406, 8.313, 23.304], [4.837, 4.815, 21.769], [3.76, 4.814, 17.908], [6.514, 6.554, 19.173], [1.003, 3.057, 21.306], [3.722, 3.064, 21.489], [8.998, 8.395, 18.245], [3.817, 1.48, 17.617], [7.317, 4.175, 16.403], [4.836, 8.317, 21.766], [4.838, 1.315, 21.768], [2.378, 8.398, 19.396], [0.962, 8.314, 23.265], [8.645, 4.81, 23.306], [9.608, 7.229, 14.808], [10.092, 8.313, 21.79], [7.489, 4.79, 19.576], [-0.038, 1.39, 19.554], [5.531, 0.264, 17.483], [0.962, 1.315, 23.265], [8.648, 1.31, 23.307], [3.572, 1.413, 15.579], [8.976, 6.563, 21.496], [3.405, 4.815, 23.303], [2.136, 3.526, 14.286], [0.564, 2.823, 15.421], [3.068, 5.427, 12.803], [1.437, 5.84, 14.948], [4.244, 2.854, 14.138], [7.734, 2.734, 15.308], [2.848, 6.588, 17.564], [6.353, 10.396, 15.57], [2.788, 10.125, 17.388], [6.1, 5.381, 15.864], [0.643, 0.972, 14.058], [8.014, 7.823, 15.103], [3.965, 8.334, 17.28], [4.66, 4.611, 15.304], [0.62, 7.167, 15.702], [8.153, 1.201, 16.089], [10.366, 3.285, 17.497], [7.819, 8.769, 16.544], [6.896, 6.511, 14.812], [6.269, 2.076, 14.563], [10.299, 4.819, 19.588], [1.481, 1.938, 11.815], [5.49, 6.12, 17.357]]}, "run_times": ["melt and quench of 2 cells with the learned potential PET-MAD, 64 runs (166 atoms): 2,093 to 8,731 s each on 4 vCPUs (AMD EPYC, Intel Xeon).", "r²SCAN relaxation, 128 runs (166 atoms): 123 to 1,197 s each on 16 vCPUs (AMD EPYC, Intel Xeon).", "HSE06 single point, 4 runs (166 atoms): 577 to 977 s each on 16 vCPUs (AMD EPYC, Intel Xeon)."]}